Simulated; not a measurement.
{"formula": "MnGa2O4", "space_group": "Fd-3m", "property": "surface energy and band edges", "of": {"face": "(1 1 1)", "terminations": ["Ga, with Mn at 0.61 Å beneath it as cut", "Mn, with 3 O at 0.68 Å beneath it as cut"]}, "method": {"name": "r²SCAN+U (U = 1.7 eV on Mn) on a slab", "program": "dft"}, "notes": ["The cut breaks 9.7 Ga–O (2.00 Å) and 6.5 Mn–O (2.04 Å) bonds per nm², for the two new faces together.", "The slab's two sides differ, so its energy and stress are their means, and any pair of numbers is in the order of the terminations.", "With a U, the d or f electrons at a face may have several states, and no other was sought.", "The slab is bare and stoichiometric. A learned potential (PET-OMat) chose its cut.", "The remaining notes are on the crystal's structure and ground state.", "In our tests on oxides of divalent Mn or Ni, the gap in r²SCAN with a U was mostly too narrow, by up to 1.8 eV.", "r²SCAN+U can choose the wrong magnetic order, or give one to a crystal that really has none."], "caution": "Some of these results are doubtful; see the notes after them.", "structure": {"origin_choice": 2, "cell": {"a": 8.454}, "sites": [["Mn", "8a", 0.125, 0.125, 0.125], ["Ga", "16d", 0.5, 0.5, 0.5], ["O", "32e", 0.2642, 0.2642, 0.2642]], "relaxed_in": "r²SCAN+U (U = 1.7 eV on Mn)", "starting_structure": "a calculated one from the Open Quantum Materials Database", "slab": {"atoms": 70, "thickness_A": 24.4, "surface_cell": {"a": 5.98, "b": 5.98, "gamma": 120.0}}}, "values": {"mean_surface_energy_J_per_m2": null, "ionisation_energy_eV": null, "electron_affinity_eV": null}, "ground_state": {"method": "r²SCAN+U", "program": "dft", "energy_above_hull_meV_per_atom": 0, "magnetic_order": "antiferromagnetic"}, "notes_on_the_results": {"notes": ["As cut, the slab has an electric field inside, from a polar cut or from charge that passes between its sides, and it wasn't relaxed. Another termination of this face needn't have one. Such a field tilts a slab's levels, and makes its energy depend on its thickness. So its figures are unreliable, and none is given as a value."], "on_the_method": {"known_error": "None applies, since it gives no value."}}, "run_times": {"this_property": ["The learned potential PET-OMat, first guess at the structure, which DFT may not use (14 atoms): 10 s on 4 vCPUs (AMD EPYC).", "The learned potential PET-OMat, screening and relaxations of candidate slabs, 4 runs (at most 96 atoms): from 69 s (1 face) to 5.7 min (7 faces) on 16 vCPUs, summing to 11 min.", "r²SCAN+U relaxation in a fixed cell, 6 runs (spin-polarised, cell with vacuum): from 44 s (56 atoms, 6 k-points, 5 steps) to 7.9 min (140 atoms, 12 k-points, 6 steps) on 16 vCPUs (AMD EPYC), summing to 18 min.", "r²SCAN+U single point, 21 runs (spin-polarised): from 27 s (56 atoms, 6 k-points, cell with vacuum) to 26 min (84 atoms, 70 k-points, cell with vacuum) on 16 vCPUs (AMD EPYC), summing to 91 min.", "r²SCAN+U single point, 5 runs (spin-polarised): from 22 s (14 atoms, 80 k-points) to 58 s (14 atoms, 240 k-points) on 4 vCPUs (AMD EPYC), summing to 2.8 min.", "r²SCAN+U single point with band energies, 3 runs (spin-polarised, cell with vacuum): from 3.9 min (84 atoms, 20 k-points, bands at 22 k-points) to 11 min (140 atoms, 15 k-points, bands at 18 k-points) on 16 vCPUs (AMD EPYC), summing to 21 min.", "r²SCAN+U single point with band energies (14 atoms, 4×4×4 k-mesh, bands at 1 k-point, spin-polarised): 11 s on 4 vCPUs (AMD EPYC).", "HSE06 single point with band energies (14 atoms, 4×4×4 k-mesh, bands at 1 k-point, spin-polarised): 34 s on 16 vCPUs (AMD EPYC).", "HSE06 single point, 3 runs (spin-polarised, cell with vacuum): from 3.4 min (56 atoms, 6 k-points) to 12 min (84 atoms, 6 k-points) on 16 vCPUs (AMD EPYC), summing to 19 min.", "Together these used 43 vCPU-hours.", "These runs were for 7 cuts of its faces together."]}}